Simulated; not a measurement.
{"formula": "LaPuNIBr2", "space_group": "C2/m", "property": "Bader charges", "method": {"name": "r²SCAN+rVV10, with Bader's analysis of the density", "program": "our DFT code", "known_error": "In our tests on over 100 crystals, our DFT code's and VASP's mean charges of an element differed by 0.01 e in the median, and by about 0.3 e at most, in perchlorates, where our DFT code's match a calculation with all the electrons."}, "notes": ["A Bader charge is not an oxidation state: in a salt it's usually smaller, and in an alloy it also counts how the atoms share the space.", "Our own script averages the atoms' charges, and gives any maximum of the density on a bond between two like atoms of a non-metal or metalloid to those atoms.", "The values leave out spin–orbit coupling.", "The remaining notes are on the crystal's structure and ground state.", "A partly filled 5f shell has several states in r²SCAN, and a calculation can end in one that is up to 0.1 eV per atom above the lowest, with another gap and another ranking of the magnetic orders.", "r²SCAN puts the filled 5f levels of plutonium too high and the empty ones too low, so the real gap may be much wider than r²SCAN's, as it was by 1.5 to 2 eV in our tests of three dioxides.", "With spin–orbit coupling a gap in r²SCAN+rVV10 is usually too narrow, so it needn't be nearer the real one than the gap without.", "r²SCAN+rVV10 can choose the wrong magnetic order, or give one to a crystal that really has none."], "caution": "The crystal's structure or ground state is in some doubt; see the notes after the results.", "values": {"mean_charges_e": {"La": 1.91, "Pu": 1.8, "N": -1.68, "I": -0.66, "Br": -0.68}, "mean_basin_volumes_Å3": {"La": 21.6, "Pu": 20.9, "N": 17.1, "I": 47.5, "Br": 33.2}}, "structure": {"cell": {"a": 16.736, "b": 4.126, "c": 11.434, "beta": 118.33}, "sites": [["La", "4i", 0.1292, 0, 0.277], ["Pu", "4i", 0.4148, 0, 0.0434], ["N", "4i", 0.4324, 0, 0.8578], ["I", "4i", 0.3532, 0, 0.4824], ["Br", "4i", 0.061, 0, 0.7546], ["Br", "4i", 0.2257, 0, 0.1102]], "relaxed_in": "r²SCAN+rVV10", "starting_structure": "a calculated one from the Open Quantum Materials Database"}, "ground_state": {"method": "r²SCAN+rVV10", "program": "our DFT code", "energy_above_hull_meV_per_atom": 11, "magnetic_order": "antiferromagnetic"}, "notes_on_the_results": {"notes": ["The remaining notes are on the crystal's structure and ground state.", "The crystal's strongest bonds, judged by their lengths, formed layers before its relaxation, and now form a three-dimensional network.", "The ground state's moments on plutonium are the spins alone, without the orbital moments that spin–orbit coupling brings. The real moments on plutonium, and their order, may be quite different, or they may vanish."]}, "run_times": {"this_property": ["Our DFT code, r²SCAN+rVV10 single point with Bader charges (24 atoms, 72 k-points, spin-polarised): 14 min on 16 vCPUs (Intel Xeon)."]}}